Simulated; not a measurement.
{"formula": "TaW7", "space_group": "P4/mmm", "property": "vacancy", "of": {"defect": "Ta vacancy", "ends_as": "W on Ta's site beside a vacancy of W", "charge": 0}, "method": {"name": "r²SCAN supercell, relaxed in a fixed cell", "program": "dft", "known_error": "In 25 pure metals the vacancy's energy was 0.3 eV from the measured one on average and up to 1.1 eV off; no alloy or metallic compound was checked, and of magnetic compounds only two oxides, whose O vacancies were 0.3 and 0.9 eV too high."}, "notes": ["It is in a supercell of 64 atoms that repeats every 11.0 Å.", "In the compound the chemical potential of Ta is at most its element's, and wherever it is lower, the vacancy costs less by as much.", "The values leave out spin–orbit coupling."], "caution": "Some of these results are doubtful; see the notes after them.", "structure": {"cell": {"a": 4.498, "c": 6.374}, "sites": [["Ta", "1a", 0, 0, 0], ["W", "1b", 0, 0, 0.5], ["W", "1c", 0.5, 0.5, 0], ["W", "1d", 0.5, 0.5, 0.5], ["W", "4i", 0, 0.5, 0.2524]], "relaxed_in": "r²SCAN", "starting_structure": "a calculated one from the Open Quantum Materials Database"}, "values": {"formation_energy_with_its_atom_put_in_its_element_eV": 4.42, "the_same_with_no_atom_moved_eV": 4.78, "element_as": "bcc Ta (space group Im-3m)", "change_of_net_moment_muB": 0.0}, "ground_state": {"method": "r²SCAN", "program": "dft", "energy_above_hull_meV_per_atom": 2, "magnetic_order": "none"}, "notes_on_the_results": {"notes": ["The energy with no atom moved is rough, since it adds the gain by relaxing as found on the relaxation's coarser k-points.", "Relaxing moves the nearest atoms: 14 W by up to 2.73 Å inwards. One W atom moves into the empty site and leaves its own, so the defect is an antisite beside a vacancy of W. The distances that shorten by 0.4 Å or more, to under 3.6 Å, are 3 W–W from 3.19 to 2.72 Å, 3 W–W from 4.52 to 2.75 Å, 1 W–W from 5.53 to 2.78 Å and 3 W–W from 5.29 to 3.20 Å.", "The final run's finer k-points raised the vacancy's energy by 0.11 eV, which is included. A learned potential (PET-OMat) gave DFT its first guess. It also pushed the atoms around this vacancy to look for other minima, and the lowest that it reached in that way led DFT to the form that counts. Such a search can miss a still lower one. Also relaxed: the same site from its first guess, 0.16 eV higher (its largest move is W's 0.05 Å). That comparison is only on the relaxation's coarser k-points."]}, "run_times": {"this_property": ["The learned potential PET-OMat, relaxations of a supercell with a vacancy (63 atoms, 1 defect position): 92 s on 16 vCPUs (AMD EPYC).", "r²SCAN relaxation in a fixed cell, 3 runs (3×3×3 k-mesh): from 27 s (63 atoms, 5 steps) to 83 s (63 atoms, 4 steps) on 16 vCPUs (AMD EPYC), summing to 3.1 min.", "r²SCAN single point, 6 runs (63 atoms): from 20 s (3×3×3 k-mesh) to 4.8 min (192 k-points) on 16 vCPUs (AMD EPYC), summing to 11 min.", "r²SCAN single point, 2 runs (8 atoms): 6 s (216 k-points) and 15 s (1,536 k-points) on 4 vCPUs.", "Together these used 4.2 vCPU-hours.", "Its runs, timed or not, include those on the perfect crystal, but not any shared ones behind its element's energy."]}}